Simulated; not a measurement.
{"material": "amorphous Hf₀.₆Si₀.₄O₁.₂₂N₀.₅₂ on monolayer WSe₂", "family": "amorphous insulators on monolayer channels", "design": {"channel": "WSe2", "host": "Hf", "guest": "Si", "share": 0.4, "nitrogen": 0.3}, "what": "one periodic stack of amorphous Hf₀.₆Si₀.₄O₁.₂₂N₀.₅₂ and monolayer WSe₂, with two interfaces", "formula": "Hf29W12H8N26O61Se24Si19", "method": "A stack is periodic, with one perfect trigonal prismatic sheet of 12 formula units between the two faces of a film of the insulator. The film was melted and quenched alone by the learned potential PET-MAD, with every mass set to 25 u, and four hydrogens on each face, which extra anions balance (two H₂O in an oxide). Restraints kept it within 21 Å, the anions apart, and each hydrogen on an anion near its face. That potential, with D3's dispersion, laid the sheet on the film and set the stack's height. Then r²SCAN+rVV10 relaxed its atoms for up to about eight steps at Γ, and r²SCAN at one other k-point lined up the sheet and the film's middle by the potentials at their atoms. The insulator's edges are medians over 6 cells of the glass alone, which PET-MAD quenched and r²SCAN relaxed. They are from PBE0 with 1/ε∞ of exact exchange, in one snapshot of PET-MAD's zero-point and 300 K vibrations. The sheet is cut from the 2H crystal, as r²SCAN+rVV10 relaxes that. Its edges are the free sheet's in HSE06, each moved as spin–orbit coupling moves r²SCAN's. The code is our DFT code, but for the crystal, the spin–orbit shifts and the glass's ε∞, which are VASP's.", "check_against_measurements": {"summary": "This method failed its check, against 20 barriers for holes by photoemission on MoS₂ and WS₂ of one or more layers. A change of insulator was 1.31 eV off (root mean square), where 0.5 was allowed and predicting no change gives 1.28. The values were 1.0 eV off, and the worst, one each of TiO₂ and ZnO, 2.5 eV. Three changes of channel on silica were 0.95 eV off, against 0.57. Six conduction edges by internal photoemission were from 0.4 eV too low to 1.4 eV too high. These figures are from before hydrogen was tethered to the anions in the melt. The channel's gap, which the barrier for electrons subtracts, is unchecked, as are the density, the permittivity and the bonds.", "properties": {}}, "caveats": ["The barriers rest on the dipoles of the film's faces, which the potential and the assumed amount of hydrogen set, and the standard errors leave that out. The potential feels no long-range field, and nothing keeps a film unpolarised. So a stack's barriers are for the film's middle, between faces whose own can differ by 2 eV. An insulator that is grown on a sheet may meet it quite differently, and its screening of the sheet's gap isn't included.", "A stack has a gap if r²SCAN gives it over 0.3 eV at its one k-point. The others are averaged in, and the mean is unsound if they are the majority.", "By our own rule, a cell is partly crystallised if its cations' strongest Bragg peak is over half a perfect crystal's. Glassy ones have 0.15 to 0.4 of it, and some lie between.", "The hybrid's gaps of these glasses can miss those of real films by about 2 eV either way. Silica's is 9.9 eV against a measured 8.9 (Afanas'ev and Stesmans, 2000).", "The quick quench leaves defects in some films, such as molecules of water, or silicon with under four anions."], "this_stack": {"electron_barrier_ev": 0.838, "hole_barrier_ev": 2.567, "r2scan_gap_at_one_k_point_ev": 2.288}, "mean_of_all_stacks": {"electron_barrier_ev": 1.407, "hole_barrier_ev": 1.985, "percent_with_a_gap": 100.0}, "partly_crystallised": false, "strongest_bragg_peak_of_the_cations": 0.247, "closest_pair_across_without_hydrogen": {"atoms": "Se–O", "angstrom": 2.99}, "hydrogens_on_no_anion": 0, "quench_ps": 14.7, "structure_from_learned_potential": {"lattice_angstrom": [[11.424, 0.0, 0.0], [-5.712, 9.894, 0.0], [0.0, 0.0, 25.538]], "sites_fractional": [["W", 0.1738, 0.6727, 0.0591], ["Se", 0.8417, 0.3413, 0.9927], ["Se", 0.8396, 0.3383, 0.1233], ["W", 0.3404, 0.0062, 0.0582], ["Se", 0.0073, 0.6735, 0.994], ["Se", 0.007, 0.673, 0.1236], ["W", 0.1728, 0.1727, 0.0591], ["Se", 0.8396, 0.8386, 0.994], ["Se", 0.841, 0.8414, 0.1246], ["W", 0.3386, 0.5048, 0.0599], ["Se", 0.0068, 0.1725, 0.9936], ["Se", 0.0062, 0.1731, 0.1244], ["W", 0.5068, 0.8413, 0.0594], ["Se", 0.1743, 0.5062, 0.994], ["Se", 0.1721, 0.5053, 0.1245], ["W", 0.5073, 0.3394, 0.0588], ["Se", 0.1729, 0.0063, 0.9937], ["Se", 0.1749, 0.0072, 0.124], ["W", 0.675, 0.6734, 0.0603], ["Se", 0.3402, 0.3399, 0.9942], ["Se", 0.3404, 0.3383, 0.1243], ["W", 0.84, 0.0063, 0.0589], ["Se", 0.5073, 0.6736, 0.9968], ["Se", 0.5062, 0.6731, 0.1247], ["W", 0.6748, 0.173, 0.0572], ["Se", 0.3402, 0.8388, 0.9937], ["Se", 0.3398, 0.8407, 0.1241], ["W", 0.8401, 0.5061, 0.0588], ["Se", 0.507, 0.1737, 0.9927], ["Se", 0.5091, 0.1718, 0.122], ["W", 0.0068, 0.8404, 0.0591], ["Se", 0.6738, 0.5078, 0.9944], ["Se", 0.6733, 0.5044, 0.1246], ["W", 0.0066, 0.3393, 0.0586], ["Se", 0.6734, 0.0047, 0.9928], ["Se", 0.6736, 0.0082, 0.1235], ["N", 0.6502, 0.1968, 0.4623], ["Hf", 0.2953, 0.7698, 0.7813], ["Hf", 0.8281, 0.4205, 0.3006], ["O", 0.4816, 0.2255, 0.6449], ["Si", 0.6122, 0.8885, 0.3669], ["Hf", 0.0977, 0.9831, 0.4838], ["Hf", 0.6186, 0.293, 0.5247], ["O", 0.387, 0.7034, 0.8291], ["Hf", 0.2936, 0.3037, 0.3455], ["Hf", 0.84, 0.2779, 0.7472], ["O", 0.0384, 0.5447, 0.5719], ["O", 0.1759, 0.1921, 0.6425], ["Si", 0.1341, 0.5787, 0.4101], ["O", 0.3463, 0.3835, 0.2729], ["O", 0.1168, 0.7008, 0.8088], ["O", 0.3496, 0.7292, 0.2503], ["O", 0.6356, 0.462, 0.5683], ["O", 0.3765, 0.3428, 0.5862], ["O", 0.9299, 0.1878, 0.5924], ["O", 0.4701, 0.584, 0.6207], ["O", 0.1653, 0.4832, 0.638], ["N", 0.7871, 0.4762, 0.4883], ["N", 0.5687, 0.6347, 0.7824], ["N", 0.2241, 0.9859, 0.4128], ["O", 0.0305, 0.3078, 0.7994], ["Hf", 0.4682, 0.636, 0.4151], ["O", 0.9649, 0.9097, 0.6552], ["N", 0.6449, 0.8502, 0.4292], ["O", 0.4908, 0.1277, 0.3113], ["O", 0.4945, 0.3536, 0.4875], ["O", 0.8571, 0.8417, 0.2566], ["Si", 0.1485, 0.9645, 0.3528], ["N", 0.8936, 0.1244, 0.7158], ["Si", 0.6955, 0.45, 0.8144], ["O", 0.5911, 0.7272, 0.2596], ["Hf", 0.4064, 0.5796, 0.2878], ["Hf", 0.9497, 0.7567, 0.2904], ["Hf", 0.5995, 0.4884, 0.6395], ["N", 0.8025, 0.3974, 0.7947], ["O", 0.6411, 0.4091, 0.8747], ["N", 0.5244, 0.9981, 0.6358], ["N", 0.4575, 0.5167, 0.3551], ["O", 0.1479, 0.8643, 0.3063], ["Si", 0.8757, 0.7768, 0.6923], ["O", 0.4375, 0.2203, 0.2238], ["Hf", 0.9641, 0.0874, 0.6524], ["Si", 0.2515, 0.8684, 0.4407], ["O", 0.4554, 0.2921, 0.3788], ["N", 0.1741, 0.8406, 0.5022], ["O", 0.6833, 0.2084, 0.6992], ["O", 0.6734, 0.7236, 0.5428], ["O", 0.9204, 0.24, 0.4299], ["Si", 0.1866, 0.5639, 0.5811], ["O", 0.4408, 0.4303, 0.698], ["O", 0.1836, 0.3901, 0.7167], ["Hf", 0.5423, 0.1758, 0.3854], ["N", 0.983, 0.4666, 0.709], ["Si", 0.7443, 0.7381, 0.7952], ["N", 0.741, 0.0128, 0.2511], ["O", 0.4091, 0.9185, 0.4617], ["Si", 0.0532, 0.2189, 0.4287], ["O", 0.2539, 0.4798, 0.5541], ["Hf", 0.6271, 0.0056, 0.4652], ["O", 0.2052, 0.4956, 0.3038], ["O", 0.2584, 0.9387, 0.6145], ["Hf", 0.9233, 0.5627, 0.642], ["N", 0.3152, 0.7256, 0.5846], ["O", 0.1269, 0.1626, 0.7788], ["O", 0.821, 0.6007, 0.3316], ["Hf", 0.6465, 0.5597, 0.4952], ["O", 0.9195, 0.7893, 0.4724], ["O", 0.2415, 0.1437, 0.5245], ["Si", 0.0601, 0.3841, 0.3277], ["O", 0.7368, 0.688, 0.6561], ["N", 0.801, 0.8825, 0.8313], ["Hf", 0.6227, 0.4804, 0.3603], ["O", 0.359, 0.9311, 0.7361], ["Hf", 0.3551, 0.9076, 0.5462], ["N", 0.9639, 0.6983, 0.7007], ["Hf", 0.294, 0.4028, 0.6426], ["N", 0.9162, 0.6863, 0.5815], ["Hf", 0.8477, 0.8194, 0.5836], ["O", 0.0717, 0.2455, 0.5003], ["Si", 0.9514, 0.1281, 0.5359], ["N", 0.7047, 0.2522, 0.2477], ["O", 0.993, 0.0491, 0.4326], ["O", 0.6904, 0.2286, 0.5931], ["O", 0.9466, 0.5926, 0.2503], ["O", 0.5476, 0.9006, 0.5375], ["O", 0.4703, 0.7595, 0.3498], ["O", 0.092, 0.276, 0.3613], ["N", 0.7178, 0.3475, 0.3721], ["O", 0.2278, 0.2867, 0.4315], ["O", 0.7932, 0.0724, 0.5148], ["O", 0.833, 0.8332, 0.7428], ["O", 0.7404, 0.886, 0.3375], ["N", 0.796, 0.6229, 0.8036], ["O", 0.2648, 0.5622, 0.4192], ["O", 0.6076, 0.0253, 0.38], ["Hf", 0.4717, 0.6768, 0.5556], ["O", 0.9756, 0.8712, 0.3599], ["Si", 0.1445, 0.5107, 0.7012], ["O", 0.4814, 0.5682, 0.8841], ["O", 0.7387, 0.4506, 0.663], ["Hf", 0.3069, 0.1379, 0.599], ["O", 0.6243, 0.4002, 0.286], ["Hf", 0.9727, 0.6453, 0.5129], ["Hf", 0.9192, 0.0697, 0.7874], ["Si", 0.5548, 0.2403, 0.2648], ["N", 0.0084, 0.4747, 0.3664], ["O", 0.1959, 0.1104, 0.3284], ["N", 0.9776, 0.997, 0.5466], ["Hf", 0.9471, 0.5942, 0.77], ["Si", 0.5909, 0.1721, 0.6481], ["Hf", 0.8211, 0.829, 0.4123], ["Hf", 0.8483, 0.3701, 0.4332], ["Hf", 0.3404, 0.859, 0.6655], ["Hf", 0.6941, 0.0413, 0.5896], ["N", 0.2649, 0.6717, 0.7122], ["N", 0.3354, 0.4355, 0.7977], ["N", 0.6772, 0.6297, 0.4185], ["Si", 0.1715, 0.322, 0.7784], ["Hf", 0.3115, 0.3509, 0.5048], ["O", 0.4416, 0.1124, 0.5475], ["O", 0.7742, 0.1245, 0.8074], ["O", 0.0403, 0.5374, 0.4635], ["Si", 0.4777, 0.4664, 0.7612], ["Si", 0.7916, 0.1712, 0.2586], ["N", 0.4558, 0.5602, 0.4914], ["N", 0.9274, 0.3023, 0.2866], ["O", 0.1939, 0.7402, 0.4018], ["Si", 0.7325, 0.8691, 0.2695], ["O", 0.5583, 0.3892, 0.7766], ["O", 0.7676, 0.9384, 0.6219], ["Si", 0.4375, 0.5954, 0.8265], ["H", 0.286, 0.7418, 0.2713], ["H", 0.3948, 0.2726, 0.2346], ["H", 0.4289, 0.8179, 0.2466], ["H", 0.9848, 0.59, 0.2168], ["H", 0.7682, 0.8786, 0.8684], ["H", 0.4849, 0.6223, 0.9138], ["H", 0.7705, 0.1603, 0.8411], ["H", 0.5829, 0.4432, 0.8858]]}, "structure_after_r2scan": {"lattice_angstrom": [[11.424, 0.0, 0.0], [-5.712, 9.894, 0.0], [0.0, 0.0, 25.538]], "sites_fractional": [["W", 0.2392, 0.7368, 0.058], ["Se", 0.9064, 0.4052, 0.9915], ["Se", 0.9051, 0.4031, 0.1227], ["W", 0.4052, 0.0703, 0.0577], ["Se", 0.0725, 0.737, 0.9925], ["Se", 0.0717, 0.7369, 0.1232], ["W", 0.2384, 0.2362, 0.0579], ["Se", 0.9053, 0.9031, 0.9921], ["Se", 0.9056, 0.9047, 0.1232], ["W", 0.4048, 0.5694, 0.0579], ["Se", 0.0725, 0.237, 0.9921], ["Se", 0.0713, 0.2367, 0.123], ["W", 0.5721, 0.9052, 0.0578], ["Se", 0.2392, 0.5707, 0.9922], ["Se", 0.238, 0.569, 0.1233], ["W", 0.5725, 0.4037, 0.0576], ["Se", 0.2385, 0.0702, 0.9922], ["Se", 0.2381, 0.0696, 0.1231], ["W", 0.7397, 0.7371, 0.058], ["Se", 0.4047, 0.4024, 0.9927], ["Se", 0.4056, 0.403, 0.1234], ["W", 0.9052, 0.0702, 0.0572], ["Se", 0.5727, 0.7381, 0.9935], ["Se", 0.5722, 0.7378, 0.1231], ["W", 0.7397, 0.2377, 0.0564], ["Se", 0.4049, 0.9035, 0.9924], ["Se", 0.4058, 0.9045, 0.1235], ["W", 0.9049, 0.5701, 0.0576], ["Se", 0.5713, 0.2367, 0.9917], ["Se", 0.5744, 0.2372, 0.1219], ["W", 0.0718, 0.9039, 0.0576], ["Se", 0.7388, 0.5708, 0.9922], ["Se", 0.7386, 0.5699, 0.1235], ["W", 0.0721, 0.4038, 0.0573], ["Se", 0.7386, 0.0699, 0.9915], ["Se", 0.7397, 0.0725, 0.1223], ["N", 0.634, 0.1805, 0.462], ["Hf", 0.2759, 0.7604, 0.7814], ["Hf", 0.8104, 0.4019, 0.2999], ["O", 0.4664, 0.213, 0.6453], ["Si", 0.5961, 0.8703, 0.3672], ["Hf", 0.0811, 0.9669, 0.4845], ["Hf", 0.6006, 0.2756, 0.5247], ["O", 0.3721, 0.6955, 0.8265], ["Hf", 0.2764, 0.2849, 0.3459], ["Hf", 0.8214, 0.2626, 0.7474], ["O", 0.0214, 0.5287, 0.5726], ["O", 0.1585, 0.1775, 0.643], ["Si", 0.1171, 0.5614, 0.4104], ["O", 0.3301, 0.3644, 0.2733], ["O", 0.0973, 0.6859, 0.8089], ["O", 0.3375, 0.7138, 0.2491], ["O", 0.6207, 0.4452, 0.5683], ["O", 0.3623, 0.3279, 0.5878], ["O", 0.9114, 0.171, 0.5937], ["O", 0.4537, 0.5674, 0.6203], ["O", 0.1497, 0.4704, 0.6393], ["N", 0.7702, 0.4595, 0.4878], ["N", 0.5539, 0.6226, 0.7832], ["N", 0.2061, 0.9683, 0.4129], ["O", 0.0153, 0.2943, 0.8006], ["Hf", 0.4501, 0.6171, 0.4151], ["O", 0.9459, 0.8914, 0.6556], ["N", 0.6287, 0.8325, 0.4294], ["O", 0.4747, 0.1105, 0.3109], ["O", 0.4762, 0.3363, 0.4883], ["O", 0.8403, 0.8211, 0.2562], ["Si", 0.1298, 0.9458, 0.3529], ["N", 0.8775, 0.1073, 0.7169], ["Si", 0.6774, 0.4342, 0.8157], ["O", 0.5745, 0.7058, 0.2603], ["Hf", 0.3883, 0.5599, 0.2874], ["Hf", 0.9341, 0.7375, 0.2896], ["Hf", 0.5778, 0.466, 0.6392], ["N", 0.7832, 0.3807, 0.7949], ["O", 0.6257, 0.3927, 0.8761], ["N", 0.5055, 0.9833, 0.6349], ["N", 0.4395, 0.4976, 0.3556], ["O", 0.1312, 0.8462, 0.3068], ["Si", 0.8558, 0.7581, 0.6926], ["O", 0.4225, 0.1987, 0.2219], ["Hf", 0.9465, 0.0694, 0.6533], ["Si", 0.2357, 0.8522, 0.4409], ["O", 0.4383, 0.2734, 0.3784], ["N", 0.159, 0.8253, 0.5023], ["O", 0.6664, 0.1906, 0.6988], ["O", 0.6561, 0.7077, 0.5429], ["O", 0.9026, 0.2213, 0.4309], ["Si", 0.1697, 0.548, 0.5817], ["O", 0.4226, 0.4158, 0.6993], ["O", 0.1684, 0.3776, 0.718], ["Hf", 0.525, 0.1572, 0.3849], ["N", 0.9642, 0.449, 0.7096], ["Si", 0.7295, 0.7246, 0.7962], ["N", 0.7227, 0.9914, 0.2508], ["O", 0.3937, 0.9035, 0.4618], ["Si", 0.0362, 0.2011, 0.4294], ["O", 0.2354, 0.4615, 0.5556], ["Hf", 0.614, 0.9905, 0.4651], ["O", 0.1878, 0.477, 0.304], ["O", 0.2398, 0.9236, 0.6147], ["Hf", 0.9048, 0.5455, 0.6421], ["N", 0.2987, 0.7102, 0.5851], ["O", 0.1146, 0.1513, 0.7796], ["O", 0.8038, 0.5823, 0.3307], ["Hf", 0.6291, 0.5426, 0.4958], ["O", 0.9025, 0.7724, 0.4739], ["O", 0.2229, 0.1262, 0.526], ["Si", 0.0428, 0.3661, 0.3283], ["O", 0.7181, 0.6683, 0.6562], ["N", 0.7887, 0.8695, 0.832], ["Hf", 0.607, 0.4624, 0.3598], ["O", 0.3392, 0.9185, 0.7345], ["Hf", 0.3402, 0.8938, 0.5463], ["N", 0.9461, 0.681, 0.7007], ["Hf", 0.2767, 0.3882, 0.6436], ["N", 0.8983, 0.6688, 0.5813], ["Hf", 0.8296, 0.8014, 0.584], ["O", 0.0547, 0.2288, 0.5014], ["Si", 0.9342, 0.112, 0.5371], ["N", 0.6884, 0.2315, 0.2474], ["O", 0.9775, 0.0315, 0.433], ["O", 0.6733, 0.2129, 0.5931], ["O", 0.9339, 0.5745, 0.2505], ["O", 0.5319, 0.887, 0.5377], ["O", 0.4533, 0.7413, 0.3505], ["O", 0.076, 0.2598, 0.3627], ["N", 0.7007, 0.3298, 0.3718], ["O", 0.2112, 0.2681, 0.4329], ["O", 0.7771, 0.0564, 0.5154], ["O", 0.8156, 0.8158, 0.7431], ["O", 0.7231, 0.8656, 0.3374], ["N", 0.7783, 0.6069, 0.8046], ["O", 0.2473, 0.5439, 0.4196], ["O", 0.594, 0.0089, 0.3797], ["Hf", 0.4561, 0.6616, 0.5559], ["O", 0.957, 0.8503, 0.3601], ["Si", 0.127, 0.4965, 0.7024], ["O", 0.4647, 0.5678, 0.8858], ["O", 0.7206, 0.4332, 0.663], ["Hf", 0.2882, 0.1222, 0.6], ["O", 0.6088, 0.381, 0.285], ["Hf", 0.9561, 0.6287, 0.5126], ["Hf", 0.9065, 0.0593, 0.7891], ["Si", 0.5388, 0.2211, 0.2637], ["N", 0.9918, 0.4569, 0.367], ["O", 0.1747, 0.0915, 0.3289], ["N", 0.9596, 0.9804, 0.5476], ["Hf", 0.9283, 0.5784, 0.7704], ["Si", 0.5738, 0.1571, 0.6479], ["Hf", 0.8042, 0.8105, 0.4127], ["Hf", 0.8316, 0.3537, 0.4331], ["Hf", 0.3222, 0.844, 0.665], ["Hf", 0.6773, 0.0251, 0.5902], ["N", 0.2443, 0.6588, 0.713], ["N", 0.3203, 0.4256, 0.7991], ["N", 0.66, 0.6106, 0.4185], ["Si", 0.1572, 0.3101, 0.7799], ["Hf", 0.2948, 0.3344, 0.5058], ["O", 0.4244, 0.0979, 0.5483], ["O", 0.7628, 0.1139, 0.8092], ["O", 0.0237, 0.5207, 0.4641], ["Si", 0.4619, 0.4544, 0.7624], ["Si", 0.7736, 0.1499, 0.2599], ["N", 0.4384, 0.5433, 0.4923], ["N", 0.9092, 0.2818, 0.2878], ["O", 0.1781, 0.7233, 0.4024], ["Si", 0.7156, 0.8481, 0.2696], ["O", 0.5401, 0.3752, 0.7781], ["O", 0.7486, 0.9208, 0.6223], ["Si", 0.4229, 0.5876, 0.8266], ["H", 0.2779, 0.7337, 0.2694], ["H", 0.3788, 0.2505, 0.2317], ["H", 0.4188, 0.7997, 0.2428], ["H", 0.9832, 0.5712, 0.2204], ["H", 0.7604, 0.8664, 0.8698], ["H", 0.4859, 0.6392, 0.9108], ["H", 0.7616, 0.1547, 0.8422], ["H", 0.5665, 0.4242, 0.8887]]}, "definitions": "The barrier for holes is the channel's valence edge less the insulator's, and that for electrons is the insulator's conduction edge less the channel's. By our own rule, the glass's valence edge passes over one filled level for every 20 anions, which in oxides usually puts it 0.2 to 0.7 eV under the highest, and with nitrogen can put it further. Its conduction edge passes over up to as many empty levels that are spread over fewer than ten atoms.", "run_times": ["r²SCAN and HSE06 on the channel in our DFT code, 2 runs (3 to 12 atoms): 24 to 45 s each on 16 vCPUs (AMD EPYC, Intel Xeon).", "melt, quench and vibrations of the glass with PET-MAD, 6 runs (110 atoms): 1,594 to 2,235 s each on 4 vCPUs (AMD EPYC).", "r²SCAN relaxation of the glass in our DFT code, 6 runs (110 atoms): 132 to 493 s each on 16 vCPUs (AMD EPYC, Intel Xeon).", "levels of the glass in our DFT code, once with HSE06 and twice with dielectric-dependent PBE0, 6 runs (110 atoms): 408 to 631 s each on 16 vCPUs (AMD EPYC, Intel Xeon).", "melt and quench of the film with PET-MAD, 16 runs (143 atoms): 850 to 3,036 s each on 4 vCPUs (AMD EPYC, Intel Xeon).", "relaxation of the sheet on the film with PET-MAD and D3, 16 runs (179 atoms): 401 to 699 s each on 4 vCPUs (AMD EPYC).", "r²SCAN+rVV10 relaxation of the stack in our DFT code, 16 runs (179 atoms): 106 to 358 s each on 16 vCPUs (AMD EPYC, Intel Xeon)."]}